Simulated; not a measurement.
{"formula": "Y2CuInS4", "space_group": "Cmcm", "property": "lattice thermal conductivity", "of": {"temperature_K": 300}, "method": {"name": "the phonons' Boltzmann equation with three-phonon, four-phonon and isotope scattering, and wave-like tunnelling between branches, on forces from r²SCAN", "program": "The DFT code, phono3py 4.13 and FourPhonon 1.3, with our own scripts for the force constants", "known_error": "In our test of r²SCAN near 300 K on 7 crystals with such strongly damped phonons, it was typically a factor of 1.4 from the measured value, and mostly too low."}, "notes": ["The crystal is taken as perfectly ordered, and any mixing of its elements on one kind of site, as in a solid solution, would usually lower the conductivity, and greatly if their masses differ widely.", "The conductivity is a mean over directions, for the perfect lattice as it is at 0 K, whether or not that survives to this temperature.", "The force constants were fitted to the forces in 86 randomly displaced supercells, with Born charges found by perturbation theory with r²SCAN.", "The strongest bonds set the cubic forces' share, which says little of a loosely held atom.", "The carriers' medians are weighted by the heat that each mode carries, and that of the free path needn't be the product of the other two. These medians follow whichever modes still carry the heat, so more scattering can raise them.", "The carriers' speed along a direction is only its part that way, and the figures that name no direction are of the mean.", "Branches are counted from the lowest at each wavevector.", "The phonons' mesh has 650 wavevectors, and a listed mode's share of the heat is that of all its equivalent wavevectors together. The modes nearest Γ also stand for the longer waves that the mesh misses, so their shares, and those of the lowest frequencies, depend on the mesh. The four-phonon rates are sampled at random, so the lifetime and share of a mode that is scattered mostly that way can be far off.", "Tunnelling between branches is in the conductivity, and is left out of the shares of the heat and of the medians.", "An element's sites are numbered in the order in which the structure lists them.", "Wavevectors q are in the reciprocal axes of the conventional cell.", "The remaining notes are on the crystal's structure and ground state.", "r²SCAN puts Cu's and Ag's filled d levels too high, so such a compound's gap is typically 0.6 to 1.1 eV too narrow, and can close."], "caution": "Some of these results are doubtful; see the notes after them.", "values": {"conductivity_W_per_m_K": 1.1, "conductivity_by_axis_W_per_m_K": {"a": 1.4, "b": 0.71, "c": 1.1}, "isotopically_pure_conductivity_W_per_m_K": 1.1, "conductivity_in_100_nm_grains_W_per_m_K": 0.93, "conductivity_by_axis_within_one_100_nm_grain_W_per_m_K": {"a": 1.4, "b": 0.55, "c": 0.88}, "frequency_below_which_heat_is_carried_in_100_nm_grains_cm-1": {"50%": 81, "90%": 171}, "percent_of_heat_by_the_lowest_three_branches_in_100_nm_grains": 24, "lattice_thermal_diffusivity_mm2_per_s": 0.63, "isochoric_heat_capacity_MJ_per_m3_K": 1.7, "heat_carriers": {"median_free_path_nm": 3.8, "median_speed_km_per_s": 1.6, "median_lifetime_ps": 2.5, "percent_of_heat_capacity_that_carries_half_the_heat": 3.5}, "heat_carriers_along_the_best_direction": {"median_speed_km_per_s": 1.3, "median_lifetime_ps": 2.2, "percent_of_heat_capacity_that_carries_half_the_heat": 3.5}, "heat_carriers_along_the_worst_direction": {"median_speed_km_per_s": 1.4, "median_lifetime_ps": 11, "percent_of_heat_capacity_that_carries_half_the_heat": 0.1}, "frequency_below_which_heat_is_carried_cm-1": {"50%": 70, "90%": 160}, "percent_of_heat_by_frequency_cm-1": {"0 to 25": 25, "25 to 50": 16, "50 to 75": 12, "75 to 100": 17, "100 to 125": 12, "125 to 150": 6, "150 to 175": 4, "175 to 200": 0, "200 to 225": 2, "225 to 250": 2, "over 250": 4}, "percent_of_heat_by_branch": {"1": 12, "2": 13, "3": 10, "4": 3, "5": 4, "6": 2, "7 to 48": 57}, "modes_that_carry_the_most_heat": [{"branch": 3, "at": "q = (0, 1/5, 0)", "equivalent_wavevectors": 2, "frequency_cm-1": 21, "speed_km_per_s": 4.2, "lifetime_ps": 31, "percent_of_heat": 3.5}, {"branch": 3, "at": "q = (0, 0, 1/5)", "equivalent_wavevectors": 2, "frequency_cm-1": 23, "speed_km_per_s": 4.5, "lifetime_ps": 20, "percent_of_heat": 2.6}, {"branch": 2, "at": "q = (1/13, 1/5, 0)", "equivalent_wavevectors": 4, "frequency_cm-1": 21, "speed_km_per_s": 2.4, "lifetime_ps": 31, "percent_of_heat": 2.4}, {"branch": 1, "at": "q = (0, 1/5, 0)", "equivalent_wavevectors": 2, "frequency_cm-1": 11, "speed_km_per_s": 2.1, "lifetime_ps": 81, "percent_of_heat": 2.4}, {"branch": 1, "at": "q = (0, 1/5, 1/5)", "equivalent_wavevectors": 4, "frequency_cm-1": 16, "speed_km_per_s": 2.2, "lifetime_ps": 44, "percent_of_heat": 2.4}, {"branch": 1, "at": "q = (0, 0, 1/5)", "equivalent_wavevectors": 2, "frequency_cm-1": 11, "speed_km_per_s": 2.2, "lifetime_ps": 69, "percent_of_heat": 2.2}, {"branch": 2, "at": "q = (0, 0, 1/5)", "equivalent_wavevectors": 2, "frequency_cm-1": 12, "speed_km_per_s": 2.4, "lifetime_ps": 49, "percent_of_heat": 1.8}, {"branch": 3, "at": "q = (0, 1/5, 1/5)", "equivalent_wavevectors": 4, "frequency_cm-1": 30, "speed_km_per_s": 3.6, "lifetime_ps": 12, "percent_of_heat": 1.8}], "heat_capacity_weighted_anharmonic_linewidth_percent_of_frequency": 4.2, "cubic_forces_at_classical_thermal_displacements_percent_of_harmonic": 20, "four_phonon_percent_of_heat_carrying_phonons_scattering": 23, "tunnelling_percent_of_conductivity": 18}, "structure": {"cell": {"a": 3.938, "b": 13.496, "c": 13.704}, "sites": [["Y", "8f", 0, 0.3655, 0.0621], ["Cu", "4c", 0, 0.8344, 0.25], ["In", "4c", 0, 0.1043, 0.25], ["S", "4a", 0, 0, 0], ["S", "4c", 0, 0.4297, 0.25], ["S", "8f", 0, 0.2631, 0.6112]], "relaxed_in": "r²SCAN", "starting_structure": "a calculated one from the Alexandria database"}, "ground_state": {"method": "r²SCAN", "program": "dft", "energy_above_hull_meV_per_atom": 50, "magnetic_order": "none"}, "notes_on_the_results": {"notes": ["The conductivity would be 35% higher without four-phonon scattering, and unchanged in the relaxation-time approximation.", "Our own correction for the longest sound waves, which phono3py's mesh samples poorly, gives 8% of the conductivity.", "The grains' walls are taken to scatter every phonon. The conductivity in grains includes 0.19 W/(m K) of tunnelling, which was calculated again with the walls' scattering added to the modes' widths. The values by axis within one grain include tunnelling.", "Tunnelling isn't calculated again for the mean values without four-phonon scattering and with one isotope of each element, but is held at 0.19 W/(m K).", "By the fitted force constants, the lowest optical mode at Γ is 28 cm⁻¹, with 54% of its kinetic energy on In, 24% on S (17% on S1) and 17% on Y; and the lowest mode of the waves that double the cell, at q = (1/2, 1/2, 0), is 19 cm⁻¹, moving the atoms mostly along c, with 95% of its kinetic energy on In. Under 40 cm⁻¹ the fit can be off by tens of cm⁻¹, and can hide a weak instability. A mode can be low because its atoms are heavy, so these shares needn't show which atom is held most loosely.", "At 300 K its phonons are strongly damped. Heat then also shifts their frequencies, which is left out, and can change the value by a third or more.", "A separate calculation of its harmonic spectrum, by frozen waves, found no imaginary mode at its own wavevectors."]}, "run_times": {"this_property": ["Drawing of randomly displaced supercells: 2 s on 4 vCPUs (AMD EPYC).", "r²SCAN single point, 90 runs: from 10 s (48 atoms, 2×2×2 k-mesh) to 57 s (80 atoms, 16 k-points) on 16 vCPUs, summing to 31 min.", "r²SCAN DFPT permittivity and Born charges with their ground state (16 atoms, 80 k-points, further k-points of its own for the field's response): 64 s on 16 vCPUs (AMD EPYC).", "phono3py and FourPhonon, phonon Boltzmann transport with three-phonon scattering and randomly sampled four-phonon processes, after a fit of force constants to given forces (16 atoms, 650 three-phonon q-points): 7.6 min on 16 vCPUs (AMD EPYC).", "Together these used 11 vCPU-hours."]}}